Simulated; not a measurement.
{"formula": "CaAs2O6", "space_group": "P-31m", "property": "point defect", "of": {"defect": "interstitial Ca"}, "method": {"name": "HSE06 supercell at one k-point, with the atoms held where r²SCAN left them after a search in PBEsol, and corrected for its size", "program": "VASP 6.6.1, with our DFT code for the band gap and the permittivities, and pydefect 0.10.1 for the correction", "known_error": "This sort of defect wasn't checked systematically, but donors' levels deeper than 0.1 eV were 0.3 eV from measured ones on average, and anion vacancies' 0.5 eV."}, "notes": ["Charges from +2 to 0 were calculated, in a supercell of 72 atoms whose images lie 9.7 Å apart. There, at one mean-value k-point, away from Γ, VASP relaxed seven defect structures with PBEsol, and then, with r²SCAN, the best at each charge that the defect held. A relaxation stops, often at its first step in the second functional, once it is predicted to gain under 4 meV more in the first or 8 meV in the second, and that gain is counted. One that runs out of steps may have up to 50 meV left. The size correction (after Kumagai and Oba) uses a static permittivity of 7.0 to 11.1 by axis.", "Only its likeliest places were calculated, so a lower one may have been missed. Only the nearest neighbours are listed, so longer bonds may be left out.", "The remaining notes are on the crystal's structure and ground state.", "The gap in r²SCAN is typically 20 to 30% too narrow, by our tests."], "caution": "Some of these results are doubtful; see the notes after them.", "structure": {"cell": {"a": 4.841, "c": 5.098}, "sites": [["Ca", "1a", 0, 0, 0], ["As", "2d", "1/3", "2/3", 0.5], ["O", "6k", 0.3769, 0, 0.2981]], "relaxed_in": "r²SCAN", "starting_structure": "a calculated one from the Materials Project"}, "values": {"host_band_gap_eV": 5.71, "stable_charges": [2, 0], "further_charges_may_be_stable": true, "transition_levels": [{"charges": "+2/0", "above_valence_band_eV": 3.97, "below_conduction_band_eV": 1.74}]}, "ground_state": {"method": "r²SCAN", "program": "our DFT code", "energy_above_hull_meV_per_atom": 0, "magnetic_order": "none"}, "notes_on_the_results": {"notes": ["VASP then ran HSE06 on three of the defect's structures and on the perfect cell, with the atoms held. Those are the states that were stable in r²SCAN or might become so, and the hybrid hasn't tested any other charge. The valence-band top is the perfect cell's highest level, moved by r²SCAN's step from its k-point to the true top, and the gap of 5.7 eV is HSE06's by our DFT code.", "As the Fermi level rises through the gap, the defect's charge goes from +2 to 0. (+2/0) lies 3.97 eV above the valence-band top and 1.74 eV below the conduction-band bottom. It takes more than one electron at once (negative U), and there the charge +1 lies 0.41 eV higher. No negative state was found to be stable in the gap.", "Counting from the valence-band top, the study from r²SCAN's energies, in the same gap, has (+2/0) at 3.87 eV.", "At a charge of +2, it has 6 O at 2.23 Å. At a charge of 0, it has 6 O at 2.24 to 2.39 Å and 1 As at 2.60 Å.", "No run was made at a negative charge, since the search stops where PBEsol shows no level of the defect's own for more electrons, so such a state isn't ruled out.", "HSE06 often makes so wide a gap too narrow, by a few tenths of an eV or, in the widest, by over 2 eV, so levels may lie further from one edge or both than is given, and one just inside the true gap may be missed."]}, "run_times": {"this_property": ["Our DFT code, r²SCAN single point (9 atoms, 5×5×5 k-mesh): 6 s on 4 vCPUs (AMD EPYC).", "Our DFT code, HSE06 single point with band energies (9 atoms, 4×4×4 k-mesh, bands at 4 k-points): 21 s on 16 vCPUs (AMD EPYC).", "Our DFT code, r²SCAN single point with band energies (9 atoms, 6×6×6 k-mesh, bands at 4 k-points): 7 s on 4 vCPUs (AMD EPYC).", "Our DFT code, r²SCAN DFPT Γ-point phonons, permittivity and Born charges with their ground state (9 atoms, 5×5×5 k-mesh, further k-points of its own for the field's response): 11 s on 16 vCPUs (AMD EPYC).", "pydefect, finite-size charge corrections, 9 runs: 2 to 4 s each on 4 vCPUs, summing to 20 s.", "Its runs, timed or not, include those on the perfect crystal, and the semilocal search for the defect's structures."]}}